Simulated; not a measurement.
{"formula": "Na2CN2", "space_group": "C2/m", "property": "elastic stiffness", "method": {"name": "r²SCAN, from the stresses under strains of about 1% with the atoms relaxed, at 0 K", "program": "our DFT code", "known_error": "In our tests of r²SCAN on semiconductors and insulators without moments, the bulk modulus was typically 6% from the measured one (167 crystals), and the shear modulus 4%, mostly too high (57)."}, "notes": ["The constants are the independent ones, in Voigt's notation, with x along a and y in the plane of a and b.", "The first three moduli are a polycrystal's, as Hill's means of Reuss's and Voigt's bounds, and they give the sound speeds and the Debye temperature. The hydrostatic bulk modulus is a single crystal's, in the limit of zero pressure. The minimum conductivity is Cahill's estimate of what vibrations alone would carry in the same solid fully disordered, at high temperature, and isn't the crystal's.", "An elastically stable crystal can still have unstable vibrations.", "The remaining notes are on the crystal's structure and ground state.", "The gap in r²SCAN is typically 20 to 30% too narrow, by our tests."], "caution": "Some of these results are doubtful; see the notes after them.", "values": {"bulk_modulus_GPa": 47.5, "shear_modulus_GPa": 24.0, "young_modulus_GPa": 61.5, "poisson_ratio": 0.28, "elastically_stable": true, "elastic_constants_GPa": {"C11": 83.7, "C12": 25.7, "C13": 34.4, "C22": 87.7, "C23": 19.1, "C33": 117, "C44": 15.4, "C55": 23.8, "C66": 31.0, "C15": -2.5, "C25": -0.4, "C35": 31.6, "C46": -0.3}, "density_g_per_cm3": 2.24, "hydrostatic_bulk_modulus_GPa": 45.4, "bulk_modulus_bounds_GPa": [45.4, 49.6], "shear_modulus_bounds_GPa": [19.9, 28.0], "universal_anisotropy_index": 2.1, "bulk_over_shear_modulus": 1.98, "young_moduli_along_x_y_z_GPa": [61.4, 78.7, 57.0], "linear_compressibilities_along_x_y_z_per_TPa": [5.78, 7.83, 8.39], "longitudinal_sound_speed_km_per_s": 5.96, "transverse_sound_speed_km_per_s": 3.27, "mean_sound_speed_km_per_s": 3.65, "debye_temperature_K": 465, "minimum_lattice_thermal_conductivity_W_per_m_K": 1.3}, "structure": {"cell": {"a": 5.016, "b": 4.953, "c": 5.439, "beta": 108.99}, "sites": [["Na", "4i", 0.3224, 0, 0.693], ["C", "2a", 0, 0, 0], ["N", "4i", 0.1625, 0, 0.2259]], "relaxed_in": "r²SCAN", "starting_structure": "a calculated one from the Materials Project"}, "ground_state": {"method": "r²SCAN", "program": "our DFT code", "energy_above_hull_meV_per_atom": 0, "magnetic_order": "none"}, "notes_on_the_results": {"notes": ["The crystal is so anisotropic that its polycrystal's shear modulus, and what follows from that, is only a rough guide.", "The remaining notes are on the crystal's structure and ground state.", "Only estimates put some other structures of this formula higher, so one may still be lower. They rest partly on a stored DFT result in ABINIT's r²SCAN, shifted by a fit to the scale of our DFT code's r²SCAN, and partly on a structure that a learned potential relaxed, and DFT didn't."]}, "run_times": {"this_property": ["Our DFT code, r²SCAN relaxation in a fixed cell for the elastic constants, 5 runs (5 atoms, 288 k-points): from 9 s to 11 s (both of those: 4 steps) on 4 vCPUs (AMD EPYC), summing to 50 s.", "Our DFT code, r²SCAN relaxation in a fixed cell for the elastic constants, 4 runs (5 atoms, 288 k-points): from 7 s (4 steps) to 10 s (5 steps) on 16 vCPUs (AMD EPYC), summing to 32 s.", "Together these used 12 vCPU-minutes."]}}